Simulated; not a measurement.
{"material": "HfO2 with Y on 6.25% of the cation sites and compensating vacancies on 1.56% of the O sites, with the dopants filling adjacent cation planes in turn, normal to the polar phase's c axis, stress-free", "wanted": "its permittivity, stiffness and piezoelectric constants", "series": ["HfO2 with 2 Y on cation sites and 1 anion vacancy, in a cell of 32 formula units, stress-free: the dopants' arrangement changes", "HfO2 with 2 X on cation sites and 1 anion vacancy, in a cell of 32 formula units, with the dopants filling adjacent cation planes in turn, normal to the polar phase's c axis, stress-free: the element X changes", "HfO2 with 2n Y on cation sites and n anion vacancies, in a cell of 32 formula units, with the dopants filling adjacent cation planes in turn, normal to the polar phase's c axis, stress-free: the number n changes"], "method": "Plane-wave PAW DFT in our DFT code, at 0 K, in a neutral periodic cell of 32 formula units, Hf30Y2O63, with a smooth cutoff centred at 570 eV (510 in HSE06). Structures were searched with the learned potential PET-MAD, and relaxed on the forces of r²SCAN+rVV10. Vacancies and guest anions are on the lowest sites that a search of each stress-free phase found. The search for the tetragonal phase leans against forms in which Hf and Zr lose their eighth bond, so such a form can lie lower. The cell's edges are relaxed and its angles held, but for the monoclinic one. Values in r²SCAN, PBEsol, LDA and HSE06 are each relaxed again in that functional, on its own lattice. Gaps are between the last filled and the first empty level on four k-points that include Γ, after a search for lower electronic states. Optical permittivities and Born charges are by perturbation theory, on k-points that our DFT code refines. The ions' harmonic response, the stiffness and the Berry phases are by finite differences on the k-point (¼, ¼, ¼), and in HSE06 on those four points.", "definitions": "Permittivities are relative and at fixed strain, stiffnesses are at fixed field, and piezoelectric constants are the proper ones. All are those of one domain, with no part from moving walls, hopping defects or a change of phase. Axes 1, 2 and 3 are x, y and z, which lie along or near each cell's a, b and c. In the polar phase a is the long axis, and c points along the polarisation as counted from the fluorite structure. The tetragonal phase has a cell like the fluorite's, and its fourfold axis is that of its largest shift, which is usually a. d33f is along c, with the plane across it clamped. A mean is a third of the trace. The effective polar frequency is that at which one vibration with all the Born charges' strength would give the ions' part of the permittivity. The shifts are means along axis 3, for a field or a strain along it, and linearity is tested only there. Coordinations are Hoppe's effective ones.", "known_errors": ["Mean errors of r²SCAN+rVV10 against measurements at room temperature, with marks that were set beforehand: monoclinic and polar fluorites' static permittivity, 17% on 4 values (mark 25%); bulk yttria-stabilised zirconia's static permittivity, 21% on 4 values (mark 20%) and 44% on 1 change with doping, which misses; doped tetragonal and cubic films' static permittivity, 41% on 6 values (mark 25%), which misses; yttria-stabilised zirconia's optical permittivity, 9% on 1 value (mark 10%).", "For HfO2 and its alloys alone, the sizes were off by these amounts: static permittivity −31 to +145% (8 values).", "For ZrO2 and its alloys alone, the sizes were off by these amounts: static permittivity −11 to +27% (6 values); optical permittivity +9% (1 value).", "Laboratories differ by up to about half on these permittivities. Stiffnesses, piezoelectric constants, strained films and uncompensated vacancies weren't checked against measurements.", "Against denser k-meshes, in one or two doped cells, the semilocal permittivities, stiffnesses and e33 moved by 0.2% at most, and the shears' e by under 2%, but the one k-point splits tetragonal HfO2's two equal principal values by up to 6%.", "In 16 polar cells VASP, along our DFT code's patterns of shifts, differed on average by 2.9% in the ions' part of ε33, 3.7% in e33 and 0.6% in C33.", "In 3 doped hafnias, the standard deviation between two or three quasi-random arrangements was 0 to 2% in the monoclinic phase's mean static permittivity, 1 to 5% in the polar one's, 18 to 39% in the tetragonal one's and 7 to 43% in e33.", "In 5 doped zirconias, the standard deviation between two or three quasi-random arrangements was 0 to 1% in the monoclinic phase's mean static permittivity, 1 to 10% in the polar one's, 2 to 7% in the tetragonal one's and 3 to 32% in e33."], "doubts": ["Some of these results are doubtful; see the notes after them."], "phases": {"polar orthorhombic (Pca2₁)": {"mean_static_permittivity": {"r²SCAN+rVV10": 21.2, "r²SCAN": 21.9, "PBEsol": 22.5, "LDA": 21.4, "HSE06": 21.1}, "static_permittivity_11_22_33": {"r²SCAN+rVV10": [18.9, 22.3, 22.4], "r²SCAN": [19.4, 23.2, 23.1], "PBEsol": [20.1, 24.1, 23.3], "LDA": [19.2, 22.9, 22.1], "HSE06": [18.6, 22.1, 22.5]}, "mean_optical_permittivity": {"r²SCAN+rVV10": 4.68, "r²SCAN": 4.65, "PBEsol": 5.07, "LDA": 5.1, "HSE06": 4.36}, "e33_C_per_m2": {"r²SCAN+rVV10": -1.39, "r²SCAN": -1.24, "PBEsol": -1.29, "LDA": -1.45, "HSE06": -1.2}, "e31_C_per_m2": {"r²SCAN+rVV10": -1.37, "r²SCAN": -1.62, "PBEsol": -1.33, "LDA": -1.06, "HSE06": -1.61}, "e32_C_per_m2": {"r²SCAN+rVV10": -1.48, "r²SCAN": -1.46, "PBEsol": -1.41, "LDA": -1.4, "HSE06": -1.39}, "e15_C_per_m2": {"r²SCAN+rVV10": -0.17, "r²SCAN": -0.23, "PBEsol": -0.17, "LDA": -0.09, "HSE06": -0.24}, "e24_C_per_m2": {"r²SCAN+rVV10": 0.61, "r²SCAN": 0.61, "PBEsol": 0.66, "LDA": 0.69, "HSE06": 0.53}, "d33_pm_per_V": {"r²SCAN+rVV10": -2.2, "r²SCAN": -1.6, "PBEsol": -2.1, "LDA": -2.7, "HSE06": -1.5}, "d31_pm_per_V": {"r²SCAN+rVV10": -1.9, "r²SCAN": -3.1, "PBEsol": -2.0, "LDA": -0.8, "HSE06": -3.2}, "d32_pm_per_V": {"r²SCAN+rVV10": -2.2, "r²SCAN": -2.0, "PBEsol": -2.2, "LDA": -2.3, "HSE06": -1.8}, "d15_pm_per_V": {"r²SCAN+rVV10": -1.9, "r²SCAN": -2.7, "PBEsol": -2.0, "LDA": -1.0, "HSE06": -2.8}, "d24_pm_per_V": {"r²SCAN+rVV10": 6.7, "r²SCAN": 6.8, "PBEsol": 7.8, "LDA": 7.7, "HSE06": 5.8}, "d33f_pm_per_V": {"r²SCAN+rVV10": -3.55, "r²SCAN": -3.14, "PBEsol": -3.44, "LDA": -3.72, "HSE06": -2.99}, "C11_C22_C33_GPa": {"r²SCAN+rVV10": [394, 400, 389], "r²SCAN": [373, 399, 392], "PBEsol": [377, 383, 374], "LDA": [413, 401, 388], "HSE06": [367, 406, 399]}, "C23_C13_C12_GPa": {"r²SCAN+rVV10": [131, 118, 156], "r²SCAN": [130, 109, 146], "PBEsol": [128, 117, 151], "LDA": [137, 133, 170], "HSE06": [131, 106, 143]}, "C44_C55_C66_GPa": {"r²SCAN+rVV10": [91, 89, 128], "r²SCAN": [90, 84, 123], "PBEsol": [84, 83, 121], "LDA": [89, 91, 130], "HSE06": [92, 82, 123]}, "Hill_bulk_and_shear_moduli_GPa": {"r²SCAN+rVV10": [221, 112], "r²SCAN": [215, 109], "PBEsol": [214, 105], "LDA": [231, 111], "HSE06": [214, 110]}, "gap_eV": {"r²SCAN+rVV10": 3.67, "r²SCAN": 3.78, "PBEsol": 3.32, "LDA": 3.27, "HSE06": 4.92}, "lattice_constants_A": {"r²SCAN+rVV10": [5.24, 5.037, 5.069], "r²SCAN": [5.256, 5.048, 5.085], "PBEsol": [5.236, 5.035, 5.067], "LDA": [5.19, 4.995, 5.022], "HSE06": [5.253, 5.052, 5.086]}, "what_explains_them_in_r²SCAN+rVV10": {"volume_per_cation_site_A3": 33.44, "density_g_per_cm3": 10.149, "by_element": {"Y": {"coordination": 5.9, "bond_A": 2.225, "bader_charge_e": 2.22, "mean_born_charge_e": 3.91, "shift_against_O_pm_per_MV_per_cm": 1.08, "shift_against_O_pm_per_percent_of_strain": -2.11}, "Hf": {"coordination": 6.7, "bond_A": 2.132, "bader_charge_e": 2.73, "mean_born_charge_e": 5.18, "shift_against_O_pm_per_MV_per_cm": 0.73, "shift_against_O_pm_per_percent_of_strain": -0.97}, "O": {"coordination": 3.4, "bond_A": 2.135, "bader_charge_e": -1.37, "mean_born_charge_e": -2.59}}, "largest_shear_stress_that_the_held_shape_leaves_GPa": 0.2, "anions'_mean_polar_shift_A": 0.279, "vacancies'_and_guest_anions'_sites": [{"what": "anion vacancy", "bonded_sites": ["Hf", "Y", "Y"], "nearest_dopant_A": 2.0}], "effective_polar_frequency_per_cm": 304, "ions'_part_of_the_permittivity_33": {"linear": 17.8, "between fields of ±1 MV/cm": 17.9}, "with_the_ions_clamped": {"e33_C_per_m2": 0.58, "C33_GPa": 440}, "ions'_part_of_e33_C_per_m2": {"linear": -1.97, "between strains of ±0.5%": -1.97}}}, "tetragonal (P4₂/nmc)": {"mean_static_permittivity": {"r²SCAN+rVV10": 56.8, "r²SCAN": 53.9, "PBEsol": 64.0, "LDA": 40.4, "HSE06": 45.0}, "static_permittivity's_principal_values": {"r²SCAN+rVV10": [20.8, 58.9, 90.6], "r²SCAN": [20.3, 36.0, 105.3], "PBEsol": [22.7, 64.7, 104.6], "LDA": [21.9, 47.5, 51.9], "HSE06": [22.3, 41.6, 71.0]}, "mean_optical_permittivity": {"r²SCAN+rVV10": 4.7, "r²SCAN": 4.67, "PBEsol": 5.11, "LDA": 5.16, "HSE06": 4.4}, "gap_eV": {"r²SCAN+rVV10": 4.94, "r²SCAN": 4.89, "PBEsol": 4.42, "LDA": 4.28, "HSE06": 6.19}, "lattice_constants_A": {"r²SCAN+rVV10": [5.156, 5.076, 5.071], "r²SCAN": [5.181, 5.082, 5.098], "PBEsol": [5.149, 5.074, 5.069], "LDA": [5.082, 5.029, 5.02], "HSE06": [5.16, 5.095, 5.088]}, "share_of_Hf_and_Zr_with_eight_bonds_of_those_that_vacancies_allow": {"r²SCAN+rVV10": 0.8, "r²SCAN": 0.57, "PBEsol": 0.8, "LDA": 0.95, "HSE06": 0.65}, "no_value": {"r²SCAN+rVV10": "It's unstable against some strain, so nothing that rests on its stiffness is given."}, "what_explains_them_in_r²SCAN+rVV10": {"volume_per_cation_site_A3": 33.18, "density_g_per_cm3": 10.228, "by_element": {"Y": {"coordination": 7.6, "bond_A": 2.317, "bader_charge_e": 2.26, "mean_born_charge_e": 3.96, "shift_against_O_pm_per_MV_per_cm": 4.35}, "Hf": {"coordination": 6.7, "bond_A": 2.137, "bader_charge_e": 2.74, "mean_born_charge_e": 5.24, "shift_against_O_pm_per_MV_per_cm": 3.68}, "O": {"coordination": 3.4, "bond_A": 2.146, "bader_charge_e": -1.37, "mean_born_charge_e": -2.62}}, "largest_shear_stress_that_the_held_shape_leaves_GPa": 0.4, "anions'_mean_tetragonal_shift_along_a_b_c_A": [0.23, 0.05, 0.02], "vacancies'_and_guest_anions'_sites": [{"what": "anion vacancy", "bonded_sites": ["Hf", "Hf", "Hf", "Hf"], "nearest_dopant_A": 4.1}], "effective_polar_frequency_per_cm": 172, "ions'_part_of_the_permittivity_33": {"linear": 83.5, "between fields of ±1 MV/cm": 88.6}}}, "monoclinic (P2₁/c)": {"mean_static_permittivity": {"r²SCAN+rVV10": 17.0, "r²SCAN": 17.4, "PBEsol": 18.0, "LDA": 17.2, "HSE06": 16.8}, "static_permittivity's_principal_values": {"r²SCAN+rVV10": [14.3, 17.6, 19.2], "r²SCAN": [14.7, 17.9, 19.6], "PBEsol": [15.1, 18.4, 20.3], "LDA": [14.4, 17.6, 19.5], "HSE06": [14.5, 17.1, 18.7]}, "mean_optical_permittivity": {"r²SCAN+rVV10": 4.51, "r²SCAN": 4.48, "PBEsol": 4.87, "LDA": 4.9, "HSE06": 4.2}, "Hill_bulk_and_shear_moduli_GPa": {"r²SCAN+rVV10": [197, 98]}, "gap_eV": {"r²SCAN+rVV10": 4.03, "r²SCAN": 4.14, "PBEsol": 3.66, "LDA": 3.57, "HSE06": 5.27}, "lattice_constants_A": {"r²SCAN+rVV10": [5.287, 5.122, 5.191], "r²SCAN": [5.314, 5.142, 5.192], "PBEsol": [5.292, 5.126, 5.187], "LDA": [5.238, 5.079, 5.15], "HSE06": [5.318, 5.153, 5.186]}, "what_explains_them_in_r²SCAN+rVV10": {"angles_deg": [90.0, 90.0, 99.5], "volume_per_cation_site_A3": 34.67, "density_g_per_cm3": 9.79, "by_element": {"Y": {"coordination": 5.9, "bond_A": 2.208, "bader_charge_e": 2.21, "mean_born_charge_e": 3.91, "shift_against_O_pm_per_MV_per_cm": 0.47}, "Hf": {"coordination": 6.7, "bond_A": 2.127, "bader_charge_e": 2.72, "mean_born_charge_e": 5.1, "shift_against_O_pm_per_MV_per_cm": 0.5}, "O": {"coordination": 3.4, "bond_A": 2.132, "bader_charge_e": -1.37, "mean_born_charge_e": -2.55}}, "vacancies'_and_guest_anions'_sites": [{"what": "anion vacancy", "bonded_sites": ["Hf", "Y", "Y"], "nearest_dopant_A": 2.1}], "effective_polar_frequency_per_cm": 342, "ions'_part_of_the_permittivity_33": {"linear": 13.0, "between fields of ±1 MV/cm": 13.0}}}}, "changes": {"from": "HfO2 with Y on 6.25% of the cation sites and compensating vacancies on 1.56% of the O sites, stress-free", "the polar phase's mean static permittivity": {"r²SCAN+rVV10": 0.2, "r²SCAN": 0.2, "PBEsol": 0.2, "LDA": 0.2, "HSE06": 0.2, "methods_agree_on_the_sign": "too close to tell"}, "the polar phase's e33, in C/m²": {"r²SCAN+rVV10": -0.05, "r²SCAN": -0.03, "PBEsol": -0.03, "LDA": -0.05, "HSE06": 0.0, "methods_agree_on_the_sign": "too close to tell"}, "the polar phase's d33 with its plane clamped, in pm/V": {"r²SCAN+rVV10": -0.11, "r²SCAN": -0.05, "PBEsol": -0.08, "LDA": -0.12, "HSE06": 0.01, "methods_agree_on_the_sign": "too close to tell"}, "the tetragonal phase's mean static permittivity": {"r²SCAN+rVV10": -1.8, "r²SCAN": 22.9, "PBEsol": 4.6, "LDA": -1.6, "HSE06": 8.3, "methods_agree_on_the_sign": "no", "note": "In at least one method the other case's tetragonal cell is far from its pure phase."}, "the monoclinic phase's mean static permittivity": {"r²SCAN+rVV10": -0.1, "r²SCAN": -0.1, "PBEsol": -0.1, "LDA": -0.1, "HSE06": -0.1, "methods_agree_on_the_sign": "too close to tell"}}, "r²SCAN+rVV10_structure_of_the_polar_phase": {"cell_A": [[10.479, 0.0, 0.0], [0.0, 10.073, 0.0], [0.0, 0.0, 10.137]], "fractional_positions": {"Y": "0.9837 0.9861 0.9927; 0.2523 0.2591 0.9917", "Hf": "0.9829 0.9910 0.4995; 0.0152 0.7560 0.7487; 0.0157 0.7576 0.2494; 0.9855 0.4865 0.9997; 0.9815 0.4947 0.5047; 0.0151 0.2597 0.7466; 0.0103 0.2711 0.2692; 0.7643 0.9916 0.7480; 0.7669 0.9915 0.2496; 0.7338 0.7582 0.0014; 0.7334 0.7601 0.5003; 0.7657 0.4912 0.7523; 0.7654 0.4932 0.2486; 0.7322 0.2571 0.0003; 0.7297 0.2579 0.5015; 0.4810 0.9882 0.0028; 0.4825 0.9909 0.5005; 0.5167 0.7598 0.7499; 0.5167 0.7587 0.2524; 0.4881 0.4948 0.9982; 0.4826 0.4925 0.4986; 0.5163 0.2601 0.7499; 0.5168 0.2586 0.2506; 0.2641 0.9878 0.7515; 0.2660 0.9884 0.2529; 0.2342 0.7562 0.9997; 0.2331 0.7588 0.4993; 0.2667 0.4933 0.7475; 0.2659 0.4907 0.2463; 0.2353 0.2585 0.4986", "O": "0.8642 0.8516 0.8713; 0.8821 0.8551 0.6239; 0.8667 0.8569 0.3757; 0.8759 0.8461 0.1280; 0.9335 0.5873 0.8193; 0.8157 0.5917 0.5718; 0.9336 0.5883 0.3211; 0.8161 0.5851 0.0674; 0.8671 0.3527 0.8769; 0.8802 0.3562 0.6257; 0.8646 0.3577 0.3795; 0.8866 0.3502 0.1278; 0.9241 0.0936 0.8067; 0.8129 0.0879 0.5629; 0.9369 0.0896 0.3131; 0.8187 0.0963 0.0752; 0.6156 0.8954 0.8754; 0.6315 0.8952 0.6238; 0.6164 0.8952 0.3754; 0.6315 0.8969 0.1252; 0.6826 0.6598 0.8202; 0.5656 0.6611 0.5679; 0.6844 0.6600 0.3201; 0.5681 0.6603 0.0728; 0.6195 0.3959 0.8749; 0.6315 0.3959 0.6254; 0.6157 0.3952 0.3749; 0.6377 0.3928 0.1248; 0.6783 0.1589 0.8204; 0.5644 0.1597 0.5710; 0.6836 0.1607 0.3206; 0.5620 0.1602 0.0697; 0.3681 0.8555 0.8762; 0.3818 0.8556 0.6262; 0.3677 0.8543 0.3773; 0.3837 0.8470 0.1269; 0.4334 0.5954 0.8200; 0.3161 0.5903 0.5686; 0.4320 0.5897 0.3187; 0.3133 0.5839 0.0653; 0.3769 0.3650 0.8656; 0.3827 0.3539 0.6201; 0.3644 0.3553 0.3720; 0.3941 0.3638 0.1272; 0.4233 0.0976 0.8275; 0.3138 0.0896 0.5711; 0.4320 0.0906 0.3225; 0.3098 0.0742 0.0751; 0.1221 0.8830 0.8694; 0.1311 0.8961 0.6228; 0.1156 0.8932 0.3756; 0.1349 0.8888 0.1282; 0.1827 0.6562 0.8187; 0.0667 0.6607 0.5698; 0.1844 0.6593 0.3193; 0.0675 0.6543 0.0718; 0.1164 0.3951 0.8716; 0.1339 0.3935 0.6247; 0.1170 0.4000 0.3804; 0.1258 0.3758 0.1294; 0.1648 0.1453 0.8248; 0.0632 0.1648 0.5607; 0.1795 0.1615 0.3115"}}, "notes_on_the_results": {"doubts": ["In r²SCAN and HSE06 the tetragonal cell has distorted with the cell's own period, and only 57 to 65% of the Hf and Zr that could have eight bonds keep them. That can halve its permittivity. The other methods are in a less distorted form.", "In r²SCAN+rVV10 the tetragonal cell would deform if it were wholly free, so its permittivity is only that of a held cell. The other methods weren't tested for that."]}, "run_times": ["one phase's search with PET-MAD, and its r²SCAN+rVV10 relaxations in our DFT code, 6 runs (95 atoms): 595 to 2,219 s each on 8 vCPUs (Intel Xeon).", "r²SCAN+rVV10 relaxations and responses to fields and strains, for 3 phases, in our DFT code (95 atoms): 4,489 s on 16 vCPUs (AMD EPYC).", "the phases relaxed again in r²SCAN, in our DFT code, with steps from PET-MAD (95 atoms): 715 s on 8 vCPUs (Intel Xeon).", "r²SCAN relaxations and responses to fields and strains, for 3 phases, in our DFT code (95 atoms): 2,907 s on 16 vCPUs (Intel Xeon).", "the phases relaxed again in PBEsol, in our DFT code, with steps from PET-MAD (95 atoms): 201 s on 8 vCPUs (Intel Xeon).", "PBEsol relaxations and responses to fields and strains, for 3 phases, in our DFT code (95 atoms): 3,985 s on 16 vCPUs (Intel Xeon).", "the phases relaxed again in LDA, in our DFT code, with steps from PET-MAD (95 atoms): 206 s on 8 vCPUs (Intel Xeon).", "LDA relaxations and responses to fields and strains, for 3 phases, in our DFT code (95 atoms): 1,968 s on 16 vCPUs (Intel Xeon).", "HSE06 relaxations and responses to fields and strains, for 3 phases, in our DFT code (95 atoms): 26,186 s on 16 vCPUs (Intel Xeon)."]}